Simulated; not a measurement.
{"formula": "RbC2N7O6", "space_group": "P-1", "property": "band gap", "method": {"name": "HSE06, without phonons or spin–orbit coupling, but for the values that name the coupling", "program": "dft", "known_error": "In our tests on 150 semiconductors to which it gave 1 to 4 eV, HSE06 missed the measured gap by 0.3 eV on average, and was up to about 1 eV too narrow in ionic ones."}, "notes": ["Coordinates of k are in the reciprocal axes of the conventional cell."], "structure": {"cell": {"a": 5.901, "b": 7.608, "c": 9.955, "alpha": 84.98, "beta": 78.24, "gamma": 88.39}, "sites": [["Rb", "2i", 0.2426, 0.2029, 0.3354], ["C", "2i", 0.3396, 0.2809, 0.777], ["C", "2i", 0.4822, 0.7035, 0.3492], ["N", "2i", 0.1633, 0.1384, 0.7654], ["N", "2i", 0.2077, 0.4527, 0.8146], ["N", "2i", 0.2155, 0.6206, 0.5138], ["N", "2i", 0.2684, 0.7845, 0.5288], ["N", "2i", 0.3468, 0.5657, 0.4001], ["N", "2i", 0.4369, 0.2158, 0.9087], ["N", "2i", 0.437, 0.8411, 0.4254], ["O", "2i", 0.0009, 0.5471, 0.1684], ["O", "2i", 0.0633, 0.1671, 0.671], ["O", "2i", 0.1421, 0.0122, 0.8497], ["O", "2i", 0.3265, 0.2592, 0.0173], ["O", "2i", 0.3307, 0.5728, 0.8265], ["O", "2i", 0.3898, 0.8742, 0.1108]], "relaxed_in": "r²SCAN", "starting_structure": "a measured one from the Crystallography Open Database"}, "values": {"band_gap_eV": 3.9, "gap_type": "direct", "valence_top_at": "zone-boundary point k = (0, 0, 0.5)", "conduction_bottom_at": "zone-boundary point k = (0, 0, 0.5)", "least_direct_gap_eV": 3.9, "band_gap_with_spin_orbit_eV": 3.9}, "ground_state": {"method": "r²SCAN", "program": "dft", "energy_above_hull_meV_per_atom": 732, "band_gap_eV": 2.61, "magnetic_order": "none"}, "notes_on_the_results": {"notes": ["The conduction bands are as low at Γ, to within 0.01 eV.", "Spin–orbit coupling doesn't change the gap in r²SCAN on this structure, and so is taken not to change HSE06's."]}, "run_times": {"this_property": ["HSE06 single point with band energies (32 atoms, 24 k-points, bands at 5 k-points): 39 s on 32 vCPUs (AMD EPYC).", "r²SCAN+SOC single point with band energies (32 atoms, 24 k-points, with a search for the band edges over many further k-points): 26 s on 16 vCPUs (AMD EPYC).", "Together these used 28 vCPU-minutes.", "Of these, the runs added for a study of the band edges with spin–orbit coupling (methods run: r²SCAN+SOC) used 6.9 vCPU-minutes.", "A calculation may also rest on runs that weren't added for it."]}}